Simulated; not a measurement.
{"material": "amorphous Al₈₇Si₁₃ oxide", "family": "amorphous high-κ oxides", "design": {"base": "Al", "second": "Si", "second_percent": 13, "third": null, "third_percent": 0, "fourth": null, "fourth_percent": 0, "nitrogen": 0}, "nominal_atomic_percent": {"Al": 33.92, "O": 61.01, "Si": 5.07}, "method": "One cell of this glass, which learned potentials quenched from the melt and DFT then relaxed. One cell's values scatter about the glass's. Springs kept the hot anions from pairing. So fast a quench leaves more disorder than a real glass has, and the composition may really crystallise or unmix. VASP then calculated the cells in r²SCAN+rVV10 at one k-point, without spin. A cell counts as relaxed if no force is over 0.15 eV/Å. A learned potential proposes how the ions follow a strain or a field, and directions in which it slides are pinned. That can leave one cell's modulus a fifth too high. The moduli are Voigt's averages, an upper bound. Neighbours are counted within 1.32 times the cation's usual distance to its three nearest anions, and their means are over the cations. The mean bond length averages each kind of bond's median. The formation energy is from the elements' crystals and molecules, whose runs had their own cutoff and k-meshes, with no correction. The electrons' responses are plain r²SCAN's. The spectrum is of independent electrons on a finer mesh, with the empty bands raised by HSE06's shift. Tauc's line is fitted where α is 30,000 to 200,000 per cm, and no gap is given where it ends well below the cells' lowest transitions. The index is at 633 nm, from ε∞ in a finite field, with that spectrum's dispersion.", "check_against_measurements": {"summary": "Against measurements on dense films and bulk glasses of oxides and oxynitrides, this method's mean error, and its root-mean-square error in a change, were: density 1% low and 5% (45 cases); Young's modulus 18% low and 21% (29 cases); index 1% high and 3% (34 cases); dielectric constant κ 3% low and 37% (76 cases); Tauc gap 13% low and 23% (31 cases, and 1 with no value). Over amorphous materials of all sorts, they were 1% high and 2% for 50 bond lengths, and 1% high and 13% for 53 coordination numbers. No formation energy or thermal conductivity was compared.", "properties": {"density": {"bar": "met", "least_change_taken_as_resolved": "12%"}, "Young's modulus": {"bar": "missed, with an error in a change of 21% (23% among films), against a bar of 11% and 64% for predicting no change", "least_change_taken_as_resolved": "26%"}, "refractive index": {"bar": "missed, with an error in a change of 4.1% among films, against a bar of 3.5% and 19% for predicting no change", "least_change_taken_as_resolved": "7%"}, "dielectric constant κ": {"bar": "missed, with an error in a change of 37% (45% among films), against a bar of 15% and 90% for predicting no change", "least_change_taken_as_resolved": "57%"}, "Tauc gap": {"bar": "missed, with an error in a change of 23%, against a bar of 9% and 39% for predicting no change", "least_change_taken_as_resolved": "26%"}, "mean bond length": {"bar": "missed, with an error in a change of 2.7% among films, against a bar of 2% and 22% for predicting no change", "least_change_taken_as_resolved": "4%"}, "mean coordination number": {"bar": "missed, with an error in a change of 13% (15% among films), against a bar of 10% and 69% for predicting no change", "least_change_taken_as_resolved": "17%"}}}, "atoms_in_the_cell": {"Al": 34, "O": 61, "Si": 5}, "density_g_per_cm3": 3.044, "youngs_modulus_gpa": 148.527, "mean_coordination": 4.487, "mean_bond_length_angstrom": 1.787, "formation_energy_ev_per_atom": -3.194, "bulk_modulus_gpa": 114.149, "shear_modulus_gpa": 57.876, "failures": [], "structure_from_the_learned_potential": {"cubic_cell_side_angstrom": 10.36, "positions_angstrom": {"Al": [[1.218, 4.694, 5.449], [0.627, 1.686, 4.852], [8.907, 2.148, 9.971], [8.662, 8.148, 2.242], [4.264, 7.606, 7.512], [2.775, 1.283, 2.488], [9.538, 3.976, 3.231], [5.67, 7.387, 1.956], [5.435, 2.689, 8.362], [6.214, 2.445, 5.452], [8.199, 8.125, 7.446], [0.053, 7.471, 9.881], [7.817, 6.78, 9.75], [9.781, 0.892, 2.542], [0.05, 4.78, 8.254], [4.704, 10.353, 6.506], [0.887, 7.712, 4.344], [3.209, 5.873, 2.945], [0.189, 0.595, 8.016], [7.96, 3.918, 8.015], [7.136, 0.174, 1.02], [5.541, 10.283, 3.659], [8.221, 0.186, 5.369], [3.502, 8.596, 2.978], [5.897, 8.824, 9.731], [3.043, 7.583, 10.261], [5.387, 5.016, 6.197], [6.533, 7.852, 4.771], [8.956, 5.922, 5.489], [6.628, 5.167, 3.422], [2.083, 2.437, 7.268], [3.793, 4.748, 8.761], [6.347, 4.781, 0.226], [7.404, 0.779, 8.046]], "O": [[3.873, 7.771, 1.471], [2.619, 7.713, 7.004], [8.665, 9.969, 1.86], [9.597, 0.594, 4.4], [7.231, 2.467, 8.79], [5.272, 8.624, 6.405], [5.132, 3.936, 9.668], [3.656, 3.123, 7.934], [8.138, 9.786, 6.991], [8.945, 7.471, 0.6], [0.527, 1.581, 6.614], [2.079, 5.559, 1.715], [1.274, 9.138, 5.243], [9.308, 7.24, 8.496], [10.11, 4.464, 1.687], [7.64, 1.666, 6.14], [1.723, 3.542, 0.079], [5.524, 1.058, 7.645], [7.231, 7.19, 2.967], [5.143, 8.41, 3.627], [9.076, 0.782, 8.872], [0.248, 3.506, 4.554], [9.546, 3.417, 8.914], [7.637, 1.934, 0.829], [2.518, 7.363, 3.698], [6.081, 6.026, 5.006], [0.698, 9.342, 7.788], [0.366, 6.225, 5.274], [8.414, 5.074, 4.036], [7.098, 9.58, 4.417], [10.335, 1.628, 0.71], [6.905, 4.132, 1.769], [3.583, 2.734, 3.028], [6.578, 3.22, 3.865], [1.131, 1.275, 3.129], [6.296, 1.059, 2.472], [9.067, 4.933, 6.981], [3.07, 5.986, 9.618], [2.994, 0.004, 6.846], [4.697, 3.592, 5.391], [6.205, 8.967, 1.146], [7.599, 5.075, 9.34], [2.719, 4.814, 4.425], [2.643, 1.16, 0.787], [8.761, 2.42, 2.882], [6.282, 6.523, 0.466], [2.406, 2.416, 5.417], [4.564, 5.833, 7.464], [6.746, 10.35, 9.602], [1.463, 8.255, 0.021], [6.903, 7.84, 8.641], [6.416, 3.808, 6.974], [4.3, 8.375, 9.156], [5.186, 0.954, 5.074], [1.392, 4.253, 7.185], [8.045, 7.38, 5.857], [4.969, 5.751, 2.717], [10.011, 7.912, 3.225], [3.716, 10.302, 3.064], [0.444, 5.665, 9.797], [1.48, 1.578, 8.829]], "Si": [[1.471, 1.936, 0.063], [1.025, 4.833, 0.788], [3.405, 3.291, 4.488], [7.158, 2.547, 2.385], [1.901, 9.127, 6.729]]}}, "structure_relaxed_by_dft": {"cubic_cell_side_angstrom": 10.352, "positions_angstrom": {"Al": [[1.217, 4.694, 5.448], [0.631, 1.682, 4.842], [8.894, 2.151, 9.96], [8.645, 8.143, 2.245], [4.265, 7.593, 7.507], [2.784, 1.289, 2.479], [9.528, 3.969, 3.237], [5.66, 7.387, 1.958], [5.43, 2.682, 8.363], [6.207, 2.441, 5.447], [8.194, 8.123, 7.446], [0.046, 7.462, 9.885], [7.804, 6.776, 9.747], [9.777, 0.886, 2.536], [0.052, 4.781, 8.251], [4.708, 10.343, 6.503], [0.885, 7.703, 4.339], [3.211, 5.859, 2.952], [0.185, 0.589, 8.0], [7.954, 3.919, 8.01], [7.126, 0.179, 1.017], [5.537, 10.274, 3.651], [8.223, 0.184, 5.364], [3.493, 8.59, 2.979], [5.881, 8.828, 9.728], [3.039, 7.577, 10.256], [5.389, 5.011, 6.193], [6.519, 7.852, 4.781], [8.948, 5.924, 5.488], [6.633, 5.18, 3.418], [2.086, 2.428, 7.261], [3.791, 4.741, 8.759], [6.335, 4.78, 0.232], [7.402, 0.781, 8.037]], "O": [[3.869, 7.763, 1.472], [2.626, 7.699, 6.98], [8.654, 9.96, 1.857], [9.595, 0.591, 4.39], [7.231, 2.465, 8.782], [5.275, 8.612, 6.397], [5.123, 3.925, 9.672], [3.652, 3.118, 7.928], [8.131, 9.782, 6.987], [8.929, 7.465, 0.606], [0.53, 1.576, 6.602], [2.089, 5.538, 1.72], [1.287, 9.139, 5.222], [9.302, 7.239, 8.494], [10.106, 4.453, 1.693], [7.634, 1.663, 6.133], [1.721, 3.533, 0.07], [5.528, 1.058, 7.636], [7.22, 7.182, 2.967], [5.132, 8.402, 3.629], [9.072, 0.786, 8.862], [0.254, 3.502, 4.554], [9.534, 3.426, 8.914], [7.629, 1.942, 0.825], [2.508, 7.349, 3.688], [6.081, 6.027, 5.007], [0.693, 9.328, 7.765], [0.364, 6.225, 5.27], [8.412, 5.077, 4.035], [7.09, 9.578, 4.416], [10.325, 1.618, 0.707], [6.909, 4.141, 1.773], [3.591, 2.74, 3.017], [6.578, 3.219, 3.867], [1.138, 1.284, 3.116], [6.286, 1.063, 2.468], [9.058, 4.935, 6.976], [3.063, 5.983, 9.607], [3.001, 0.003, 6.846], [4.698, 3.59, 5.388], [6.189, 8.969, 1.15], [7.577, 5.075, 9.33], [2.714, 4.808, 4.425], [2.653, 1.154, 0.776], [8.759, 2.415, 2.88], [6.272, 6.523, 0.469], [2.41, 2.404, 5.409], [4.568, 5.823, 7.464], [6.739, 10.347, 9.593], [1.458, 8.249, 0.023], [6.893, 7.843, 8.639], [6.412, 3.803, 6.974], [4.29, 8.365, 9.146], [5.18, 0.951, 5.07], [1.387, 4.245, 7.177], [8.038, 7.383, 5.854], [4.968, 5.747, 2.722], [9.994, 7.911, 3.23], [3.717, 10.297, 3.057], [0.437, 5.66, 9.801], [1.474, 1.571, 8.815]], "Si": [[1.469, 1.925, 0.057], [1.029, 4.823, 0.79], [3.407, 3.286, 4.483], [7.153, 2.55, 2.385], [1.907, 9.119, 6.713]]}}, "run_times": ["melt and quench on the learned potential PET-MAD-S 1.6, 6 runs (100 atoms): 3,841 to 6,827 s each on 4 vCPUs (AMD EPYC, Intel Xeon).", "r²SCAN+rVV10 relaxation in VASP, 6 runs (100 atoms): 199 to 306 s each on 16 vCPUs (AMD EPYC, Intel Xeon).", "r²SCAN response to a field in VASP, 4 runs (100 atoms): 423 to 1,139 s each on 16 vCPUs (AMD EPYC, Intel Xeon).", "r²SCAN+rVV10 force constants in VASP, 4 runs (100 atoms): 353 to 454 s each on 16 vCPUs (AMD EPYC, Intel Xeon).", "r²SCAN+rVV10 elastic constants in VASP, 6 runs (100 atoms): 523 to 879 s each on 16 vCPUs (AMD EPYC, Intel Xeon).", "HSE06 levels in VASP, 4 runs (100 atoms): 69 to 143 s each on 16 vCPUs (AMD EPYC, Intel Xeon).", "r²SCAN optical spectrum in VASP, 4 runs (100 atoms): 275 to 528 s each on 16 vCPUs (AMD EPYC, Intel Xeon)."]}